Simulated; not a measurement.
{"formula": "Ca2ZnMoO6", "space_group": "P2_1/c", "property": "lattice thermal conductivity", "of": {"temperature_K": 600}, "method": {"name": "the phonons' Boltzmann equation with three-phonon, four-phonon and isotope scattering, and wave-like tunnelling between branches, on forces from r²SCAN", "program": "The DFT code, phono3py 4.13 and FourPhonon 1.3, with our own scripts for the force constants", "known_error": "In our test of r²SCAN near 300 K on 7 crystals with such strongly damped phonons, it was typically a factor of 1.4 from the measured value, and mostly too low."}, "notes": ["The crystal is taken as perfectly ordered, and any mixing of its elements on one kind of site, as in a solid solution, would usually lower the conductivity, and greatly if their masses differ widely.", "The conductivity is a mean over directions, for the perfect lattice as it is at 0 K, whether or not that survives to this temperature.", "The force constants were fitted to the forces in 70 randomly displaced supercells, with Born charges found by perturbation theory with r²SCAN.", "The strongest bonds set the cubic forces' share, which says little of a loosely held atom.", "The carriers' medians are weighted by the heat that each mode carries, and that of the free path needn't be the product of the other two. These medians follow whichever modes still carry the heat, so more scattering can raise them.", "Branches are counted from the lowest at each wavevector.", "The phonons' mesh has 315 wavevectors, and a listed mode's share of the heat is that of all its equivalent wavevectors together. The modes nearest Γ also stand for the longer waves that the mesh misses, so their shares, and those of the lowest frequencies, depend on the mesh. The four-phonon rates are sampled at random, so the lifetime and share of a mode that is scattered mostly that way can be far off.", "Tunnelling between branches is in the conductivity, and is left out of the shares of the heat and of the medians.", "An element's sites are numbered in the order in which the structure lists them.", "Wavevectors q are in the reciprocal axes of the conventional cell.", "The remaining notes are on the crystal's structure and ground state.", "The gap in r²SCAN is typically 20 to 30% too narrow, by our tests."], "caution": "Some of these results are doubtful; see the notes after them.", "structure": {"cell": {"a": 5.393, "b": 5.59, "c": 9.36, "beta": 124.9}, "sites": [["Ca", "4e", 0.2341, 0.0569, 0.7476], ["Zn", "2a", 0, 0, 0], ["Mo", "2d", 0.5, 0, 0.5], ["O", "4e", 0.1667, 0.1906, 0.4546], ["O", "4e", 0.2618, 0.716, 0.4483], ["O", "4e", 0.3533, 0.03, 0.2599]], "relaxed_in": "r²SCAN", "starting_structure": "a calculated one from the Alexandria database"}, "values": {"conductivity_W_per_m_K": 2.1, "conductivity_by_axis_W_per_m_K": {"a": 2.1, "b": 1.9, "c": 2.2}, "principal_conductivities_W_per_m_K": [1.9, 2.1, 2.2], "isotopically_pure_conductivity_W_per_m_K": 2.1, "conductivity_in_100_nm_grains_W_per_m_K": 1.9, "conductivity_by_axis_within_one_100_nm_grain_W_per_m_K": {"a": 1.9, "b": 1.8, "c": 2.0}, "frequency_below_which_heat_is_carried_in_100_nm_grains_cm-1": {"50%": 82, "90%": 316}, "percent_of_heat_by_the_lowest_three_branches_in_100_nm_grains": 63, "lattice_thermal_diffusivity_mm2_per_s": 0.62, "isochoric_heat_capacity_MJ_per_m3_K": 3.35, "heat_carriers": {"median_free_path_nm": 6.5, "median_speed_km_per_s": 3.2, "median_lifetime_ps": 1.7, "percent_of_heat_capacity_that_carries_half_the_heat": 0.59}, "frequency_below_which_heat_is_carried_cm-1": {"50%": 78, "90%": 275}, "percent_of_heat_by_frequency_cm-1": {"0 to 50": 22, "50 to 100": 45, "100 to 150": 13, "150 to 200": 6, "200 to 250": 3, "250 to 300": 2, "300 to 350": 1, "350 to 400": 3, "400 to 450": 1, "over 450": 4}, "percent_of_heat_by_branch": {"1": 18, "2": 25, "3": 24, "4": 3, "5": 3, "6": 1, "7 to 60": 25}, "modes_that_carry_the_most_heat": [{"branch": 3, "at": "q = (1/9, 0, −1/5)", "equivalent_wavevectors": 2, "frequency_cm-1": 55, "speed_km_per_s": 6.8, "lifetime_ps": 5.8, "percent_of_heat": 4.2}, {"branch": 3, "at": "q = (1/9, 0, 0)", "equivalent_wavevectors": 2, "frequency_cm-1": 61, "speed_km_per_s": 7.0, "lifetime_ps": 5.0, "percent_of_heat": 4.0}, {"branch": 2, "at": "q = (0, 1/7, 0)", "equivalent_wavevectors": 2, "frequency_cm-1": 37, "speed_km_per_s": 4.2, "lifetime_ps": 10, "percent_of_heat": 3.4}, {"branch": 3, "at": "q = (0, 1/7, 1/5)", "equivalent_wavevectors": 4, "frequency_cm-1": 88, "speed_km_per_s": 6.6, "lifetime_ps": 2.5, "percent_of_heat": 3.2}, {"branch": 2, "at": "q = (0, 0, 1/5)", "equivalent_wavevectors": 2, "frequency_cm-1": 37, "speed_km_per_s": 4.0, "lifetime_ps": 10, "percent_of_heat": 2.8}, {"branch": 1, "at": "q = (0, 0, 1/5)", "equivalent_wavevectors": 2, "frequency_cm-1": 34, "speed_km_per_s": 3.7, "lifetime_ps": 12, "percent_of_heat": 2.7}, {"branch": 3, "at": "q = (0, 1/7, 0)", "equivalent_wavevectors": 2, "frequency_cm-1": 58, "speed_km_per_s": 6.5, "lifetime_ps": 3.0, "percent_of_heat": 2.5}, {"branch": 3, "at": "q = (1/9, 1/7, 0)", "equivalent_wavevectors": 4, "frequency_cm-1": 82, "speed_km_per_s": 6.4, "lifetime_ps": 2.0, "percent_of_heat": 2.4}], "heat_capacity_weighted_anharmonic_linewidth_percent_of_frequency": 7.8, "cubic_forces_at_classical_thermal_displacements_percent_of_harmonic": 22, "four_phonon_percent_of_heat_carrying_phonons_scattering": 16, "tunnelling_percent_of_conductivity": 42}, "ground_state": {"method": "r²SCAN", "program": "dft", "energy_above_hull_meV_per_atom": 33, "magnetic_order": "none"}, "notes_on_the_results": {"notes": ["The direction of the lowest principal value lies along b.", "The conductivity would be 12% higher without four-phonon scattering, and unchanged in the relaxation-time approximation.", "Our own correction for the longest sound waves, which phono3py's mesh samples poorly, gives 10% of the conductivity.", "The grains' walls are taken to scatter every phonon. The conductivity in grains includes 0.88 W/(m K) of tunnelling, which was calculated again with the walls' scattering added to the modes' widths. The values by axis within one grain include tunnelling.", "Tunnelling isn't calculated again for the mean values without four-phonon scattering and with one isotope of each element, but is held at 0.88 W/(m K).", "By the fitted force constants, the lowest optical mode at Γ is 96 cm⁻¹, moving the atoms mostly along a, with 42% of its kinetic energy on Mo, 22% on Ca, 21% on O (11% on O1) and 15% on Zn; and the lowest mode of the waves that double the cell, at q = (0, 0, 1/2), is 74 cm⁻¹, moving the atoms mostly along a, with 32% of its kinetic energy on Mo, 25% on O, 23% on Ca and 20% on Zn. A mode can be low because its atoms are heavy, so these shares needn't show which atom is held most loosely.", "At 600 K its phonons are strongly damped. Heat then also shifts their frequencies, which is left out, and can change the value by a third or more.", "A separate calculation of its harmonic spectrum, by frozen waves, found no imaginary mode at its own wavevectors."]}, "run_times": {"this_property": ["Drawing of randomly displaced supercells: 2 s on 4 vCPUs (Intel Xeon).", "r²SCAN single point, 68 runs: from 6 s (80 atoms, 4 k-points) to 21 s (100 atoms, 4 k-points) on 16 vCPUs, summing to 13 min.", "r²SCAN single point, 6 runs (60 atoms, 6 k-points): 11 to 20 s each on 4 vCPUs, summing to 79 s.", "r²SCAN DFPT permittivity and Born charges with their ground state (20 atoms, 72 k-points, further k-points of its own for the field's response): 24 s on 16 vCPUs (Intel Xeon).", "phono3py and FourPhonon, phonon Boltzmann transport with three-phonon scattering and randomly sampled four-phonon processes, after a fit of force constants to given forces (20 atoms, 315 three-phonon q-points): 5.3 min on 16 vCPUs (AMD EPYC).", "Together these used 5.2 vCPU-hours."]}}